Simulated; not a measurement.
{"material": "amorphous As₂₄Se₇₆", "family": "selector and phase-change alloys", "design": {"base": "Se", "second": "As", "second_percent": 24, "third": null, "third_percent": 0, "fourth": null, "fourth_percent": 0}, "nominal_atomic_percent": {"As": 24.0, "Se": 76.0}, "method": "One cell of this glass, which learned potentials quenched from the melt and DFT then relaxed. One cell's values scatter about the glass's. The melts were cooled under a load, which was chosen to bring six trial glasses near their measured densities. So fast a quench leaves more disorder than a real glass has, and the composition may really crystallise or unmix. VASP then calculated the cells in r²SCAN+rVV10 at one k-point, without spin. A cell counts as relaxed if no force is over 0.15 eV/Å. A learned potential proposes how the ions follow a strain or a field, and directions in which it slides are pinned. That can leave one cell's modulus a fifth too high. The moduli are Voigt's averages, an upper bound. Neighbours are counted within 0.4 Å of the sum of their covalent radii but not across four-membered rings, and their means are over the atoms. The mean bond length averages each kind of bond's median. The formation energy is from the elements' crystals and molecules, whose runs had their own cutoff and k-meshes, with no correction. The electrons' responses are plain r²SCAN's. The spectrum is of independent electrons on a finer mesh, with the empty bands raised by HSE06's shift. Tauc's line is fitted where α is 100,000 to 400,000 per cm. The index is at 1550 nm, from that spectrum alone. The index leaves out the defects' absorption, below the Tauc gap or under 0.25 eV in r²SCAN. A nearly gapless cell's index can be a fifth from the others'.", "check_against_measurements": {"summary": "Against measurements on chalcogenide films and glasses, this method's mean error, and its root-mean-square error in a change, were: density 3% low and 4% (32 cases, and 1 with no value); Young's modulus 14% low and 20% (32 cases); index 7% high and 11% (18 cases); dielectric constant κ 4% high and 24% (8 cases, and 2 with no value); Tauc gap 22% low and 29% (27 cases). Over amorphous materials of all sorts, they were 1% high and 2% for 50 bond lengths, and 1% high and 13% for 53 coordination numbers. Between like materials the Tauc gap did no better than predicting no change. There were too few cases to judge dielectric constant κ. No formation energy or thermal conductivity was compared.", "properties": {"density": {"bar": "met", "least_change_taken_as_resolved": "10%"}, "Young's modulus": {"bar": "missed, with an error in a change of 20%, against a bar of 13% and 44% for predicting no change", "least_change_taken_as_resolved": "22%"}, "refractive index": {"bar": "missed, with an error in a change of 11%, against a bar of 3.5% and 22% for predicting no change", "least_change_taken_as_resolved": "13%"}, "mean bond length": {"bar": "missed, with an error in a change of 2.7% among films, against a bar of 2% and 22% for predicting no change", "least_change_taken_as_resolved": "4%"}, "mean coordination number": {"bar": "missed, with an error in a change of 13% (15% among films), against a bar of 10% and 69% for predicting no change", "least_change_taken_as_resolved": "17%"}}, "failed": {"Tauc gap, between like materials": "an error in a change of 29%, against a bar of 9% and 24% for predicting no change"}}, "atoms_in_the_cell": {"As": 24, "Se": 76}, "density_g_per_cm3": 4.314, "youngs_modulus_gpa": 11.881, "mean_coordination": 2.22, "mean_bond_length_angstrom": 2.407, "formation_energy_ev_per_atom": 0.021, "refractive_index": 2.759, "tauc_gap_ev": 1.487, "bulk_modulus_gpa": 11.796, "shear_modulus_gpa": 4.459, "hse06_gap_between_levels_at_gamma_ev": 0.288, "failures": ["It gave no response to a field. Its gap in r²SCAN is under 0.25 eV, which is too narrow for a finite field."], "structure_from_the_learned_potential": {"cubic_cell_side_angstrom": 14.357, "positions_angstrom": {"As": [[0.098, 7.841, 10.547], [1.389, 13.685, 11.679], [2.011, 3.928, 6.189], [6.075, 9.289, 11.318], [0.951, 8.682, 4.881], [6.132, 2.817, 13.464], [8.996, 8.135, 7.03], [0.167, 0.343, 8.846], [12.911, 7.933, 7.251], [7.972, 14.118, 3.928], [7.154, 2.86, 2.234], [3.039, 5.967, 11.46], [10.615, 12.135, 11.123], [3.364, 10.033, 9.095], [8.908, 8.391, 3.432], [13.683, 7.106, 2.384], [4.232, 1.607, 7.279], [4.466, 5.472, 3.875], [7.554, 6.543, 9.98], [12.134, 1.229, 5.083], [13.417, 4.274, 14.298], [10.52, 11.887, 0.796], [3.461, 11.478, 2.949], [7.834, 1.918, 7.013]], "Se": [[9.294, 5.867, 11.483], [6.615, 3.352, 11.141], [3.653, 5.736, 6.107], [5.211, 11.243, 10.196], [4.265, 5.477, 0.412], [6.673, 0.049, 6.074], [9.029, 11.868, 9.328], [11.587, 3.202, 1.117], [6.782, 5.397, 4.612], [10.265, 7.352, 5.118], [12.378, 6.149, 13.197], [9.869, 13.953, 8.566], [1.946, 6.486, 0.085], [14.116, 12.49, 1.639], [10.548, 10.026, 12.269], [3.715, 10.457, 6.709], [14.314, 6.502, 4.938], [12.203, 10.962, 13.69], [5.606, 10.642, 2.34], [3.092, 12.955, 1.058], [9.558, 7.495, 14.315], [11.972, 12.483, 2.629], [13.894, 10.12, 10.103], [8.151, 1.013, 9.268], [11.951, 9.155, 9.178], [4.819, 8.109, 8.654], [13.502, 9.859, 6.019], [2.254, 13.541, 9.4], [13.434, 2.613, 12.503], [5.024, 6.401, 12.772], [5.866, 0.401, 13.333], [0.354, 9.262, 2.6], [4.512, 8.655, 1.667], [1.427, 11.375, 12.465], [13.374, 4.598, 9.267], [2.51, 3.001, 8.377], [8.287, 2.864, 0.088], [10.689, 8.565, 1.751], [8.183, 8.862, 10.147], [6.265, 14.031, 2.362], [11.806, 4.247, 7.586], [8.912, 1.982, 3.591], [8.446, 5.929, 7.815], [3.499, 11.595, 13.553], [3.858, 6.02, 9.194], [14.045, 14.13, 5.414], [9.303, 10.792, 3.713], [4.241, 13.267, 4.358], [3.958, 7.831, 3.801], [13.549, 2.966, 4.257], [0.615, 1.771, 0.97], [9.293, 11.214, 5.983], [6.93, 8.672, 5.86], [11.882, 4.23, 3.197], [2.706, 12.527, 6.122], [8.933, 3.565, 11.0], [0.706, 7.272, 8.244], [2.271, 8.237, 11.582], [7.74, 5.22, 2.482], [6.978, 10.97, 6.437], [13.473, 13.793, 10.812], [10.306, 14.117, 14.239], [3.258, 2.16, 5.118], [9.033, 13.495, 12.373], [4.316, 0.569, 11.598], [13.901, 7.685, 14.157], [2.854, 2.097, 0.295], [11.767, 1.892, 7.42], [7.382, 8.383, 0.108], [12.021, 3.314, 10.82], [7.022, 10.392, 13.258], [1.277, 5.659, 2.221], [13.427, 13.096, 7.419], [13.976, 14.204, 0.061], [2.984, 2.449, 12.352], [5.931, 3.277, 7.575]]}}, "structure_relaxed_by_dft": {"cubic_cell_side_angstrom": 14.426, "positions_angstrom": {"As": [[0.268, 7.979, 10.708], [1.405, 13.707, 11.618], [1.898, 3.715, 6.724], [6.104, 9.479, 11.377], [1.007, 8.688, 4.744], [6.176, 2.896, 13.426], [9.137, 8.389, 7.063], [0.328, 0.175, 8.601], [13.22, 7.969, 7.406], [7.824, 14.202, 3.92], [7.181, 2.863, 2.141], [3.181, 6.217, 11.75], [10.671, 12.236, 11.094], [3.315, 9.977, 9.088], [8.949, 8.565, 3.428], [13.658, 7.168, 2.036], [4.383, 1.651, 7.783], [4.367, 5.125, 4.192], [7.693, 6.744, 9.994], [12.105, 1.231, 5.054], [13.545, 4.347, 14.258], [10.595, 12.038, 0.662], [3.272, 11.334, 2.88], [7.819, 1.962, 7.031]], "Se": [[9.335, 6.002, 11.557], [6.553, 3.585, 11.13], [3.43, 5.623, 6.338], [5.068, 11.317, 10.237], [4.671, 5.42, 0.431], [6.497, 0.201, 6.107], [9.078, 11.924, 9.307], [11.699, 3.208, 0.94], [6.712, 5.01, 4.832], [10.414, 7.689, 5.109], [12.459, 6.206, 13.206], [9.894, 14.012, 8.497], [2.424, 5.267, 0.373], [14.143, 12.667, 1.515], [10.591, 10.109, 12.268], [3.734, 10.34, 6.72], [14.412, 6.489, 4.883], [12.275, 10.988, 13.704], [5.438, 10.367, 2.437], [3.143, 12.932, 1.069], [9.347, 7.638, 14.405], [12.023, 12.594, 2.529], [13.994, 10.217, 10.245], [8.227, 1.05, 9.259], [12.141, 9.149, 9.244], [4.901, 8.118, 8.828], [13.823, 9.874, 6.091], [2.255, 13.284, 9.352], [13.73, 2.768, 12.403], [5.208, 6.805, 12.915], [5.901, 0.494, 13.049], [0.27, 9.274, 2.495], [4.443, 8.298, 1.875], [1.229, 11.495, 12.625], [13.179, 4.699, 9.202], [2.649, 3.019, 8.924], [8.32, 3.004, 14.414], [10.678, 8.608, 1.677], [8.23, 9.076, 10.204], [6.197, 14.022, 2.328], [11.592, 4.098, 7.624], [8.923, 1.92, 3.459], [8.735, 6.152, 7.871], [3.42, 11.747, 13.506], [3.908, 6.085, 9.448], [13.906, 14.006, 5.238], [9.173, 11.004, 3.573], [3.944, 13.074, 4.389], [4.042, 7.543, 4.069], [13.521, 2.959, 4.182], [0.91, 1.808, 1.054], [9.345, 11.419, 5.846], [7.021, 8.83, 5.943], [11.882, 4.215, 3.034], [2.433, 12.216, 6.043], [8.861, 3.737, 10.908], [0.936, 7.404, 8.419], [2.411, 8.484, 11.76], [7.562, 5.218, 2.646], [7.079, 11.158, 6.463], [13.616, 14.099, 10.67], [10.587, 14.261, 14.111], [3.231, 2.023, 5.653], [9.144, 13.658, 12.354], [4.278, 0.839, 11.376], [14.099, 7.638, 14.128], [3.067, 1.586, 0.183], [11.964, 1.76, 7.448], [7.358, 8.905, 0.202], [12.065, 3.414, 10.946], [7.112, 10.756, 13.184], [1.095, 5.707, 2.872], [13.354, 13.101, 7.324], [13.996, 0.123, 0.102], [3.037, 2.598, 12.448], [6.028, 3.41, 7.806]]}}, "run_times": ["melt and quench on a learned NEP in LAMMPS, and an anneal on PET-MAD-S 1.6, 6 runs (100 atoms): 1,213 to 1,330 s each on 4 vCPUs (AMD EPYC).", "r²SCAN+rVV10 relaxation in VASP, 6 runs (100 atoms): 303 to 1,283 s each on 16 vCPUs (AMD EPYC, Intel Xeon).", "r²SCAN response to a field in VASP, with no result, 2 runs: 147 to 191 s each on 16 vCPUs (AMD EPYC).", "r²SCAN+rVV10 elastic constants in VASP, 6 runs (100 atoms): 637 to 1,432 s each on 16 vCPUs (AMD EPYC, Intel Xeon).", "HSE06 levels in VASP, 4 runs (100 atoms): 144 to 265 s each on 16 vCPUs (AMD EPYC, Intel Xeon).", "r²SCAN optical spectrum in VASP, 4 runs (100 atoms): 386 to 836 s each on 16 vCPUs (AMD EPYC, Intel Xeon).", "r²SCAN response to a field in VASP, 2 runs (100 atoms): 2,040 to 2,509 s each on 16 vCPUs (AMD EPYC).", "r²SCAN+rVV10 force constants in VASP, 2 runs (100 atoms): 446 to 578 s each on 16 vCPUs (AMD EPYC, Intel Xeon)."]}